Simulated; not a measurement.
{"formula": "CaCu2Au10", "space_group": "Fmmm", "property": "Mössbauer parameters", "of": {"nucleus": "197Au"}, "method": {"name": "r²SCAN", "program": "dft", "known_error": "Those of linear gold(I) were 11 to 38% too small, and those of square-planar gold(III) up to 1.9 mm/s off, most of all where the measured one is near zero."}, "notes": ["Spin–orbit coupling is left out, which can move the gradients at and beside Au. In our tests it moved some heavy elements' by next to nothing, and Bi's in Bi₂Se₃ by over half."], "values": {"sites": {"Au1": {"isomer_shift_mm_per_s": null, "quadrupole_splitting_mm_per_s": -2.07, "Vzz_1e21_V_per_m2": -19.0, "asymmetry": 0.41, "Vzz_axis": "at 22° to its shortest bond (to Au)"}, "Au2": {"isomer_shift_mm_per_s": null, "quadrupole_splitting_mm_per_s": -2.0, "Vzz_1e21_V_per_m2": -18.8, "asymmetry": 0.1, "Vzz_axis": "at 31° to its shortest bond (to Cu)"}, "Au3": {"isomer_shift_mm_per_s": null, "quadrupole_splitting_mm_per_s": 1.65, "Vzz_1e21_V_per_m2": 14.4, "asymmetry": 0.7, "Vzz_axis": "towards a neighbouring Au"}}}, "structure": {"cell": {"a": 5.399, "b": 12.892, "c": 13.441}, "sites": [["Ca", "4a", 0, 0, 0], ["Cu", "8e", 0.25, 0.25, 0], ["Au", "8d", 0.25, 0, 0.25], ["Au", "16m", 0, 0.1114, 0.397], ["Au", "16m", 0, 0.1782, 0.1621]], "relaxed_in": "r²SCAN", "starting_structure": "a calculated one from the Alexandria database"}, "ground_state": {"method": "r²SCAN", "program": "dft", "energy_above_hull_meV_per_atom": 17, "magnetic_order": "none"}, "notes_on_the_results": {"notes": ["The parameters are for atoms at rest. Velocities are for the γ ray of 77.3 keV. The splitting has the sign of eQVzz, for the ground level's tabulated quadrupole moment Q of +547 mb (Stone, IAEA, INDC(NDS)-0833, 2021). A site's number counts its element's sites in the structure's order.", "At Au1 the isomer shift comes out as +0.57 mm/s.", "At Au2 the isomer shift comes out as +1.22 mm/s.", "At Au3 the isomer shift comes out as +0.93 mm/s.", "By Löwdin's projections in the DFT code, Au1's d orbitals hold 9.74 electrons, and dxy + dx²−y² − (dxz + dyz)/2 − dz² is +0.03, with z along the axis of Vzz; Au2's d orbitals hold 9.75 electrons, and dxy + dx²−y² − (dxz + dyz)/2 − dz² is +0.03, with z along the axis of Vzz; Au3's d orbitals hold 9.80 electrons, and dxy + dx²−y² − (dxz + dyz)/2 − dz² is 0.00, with z along the axis of Vzz. These counts move charge from anions to cations, so they compare only between sites with like neighbours, and to about 0.03 electron. A positive imbalance makes Vzz more positive, but uneven p orbitals, which aren't counted, often outweigh it.", "The isomer shift is against a source in Pt, from the density at the nucleus by a straight line that is fitted to the measured shifts of 12 sites. It misses those by nearly a fifth of their range, so the shift isn't given as a value."]}, "run_times": {"this_property": ["r²SCAN single point with electric field gradients (13 atoms, 864 k-points): 2.8 min on 4 vCPUs (Intel Xeon).", "r²SCAN single point with electric field gradients on a coarser k-mesh as a check (13 atoms, 384 k-points): 84 s on 4 vCPUs (Intel Xeon).", "r²SCAN single point (13 atoms, 384 k-points): 25 s on 16 vCPUs (Intel Xeon).", "Together these used 23 vCPU-minutes."]}}